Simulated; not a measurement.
{"material": "amorphous C₃₅H₃₄Si₃₁ at 2.326 g/cm³", "nominal_atomic_percent": {"C": 35.0, "H": 34.0, "Si": 31.0}, "how_its_cells_were_made": "Learned potentials (NEPs) cooled 6 melts of about 129 atoms (starting temperature 3500 to 4000 K) at 8.5 to 33 K/ps, at the stated density. Of several coolings of each, the amorphous one of lowest energy was annealed by the learned potential PET-MAD. The amorphous ones were 5 from the NEP fitted to PBEsol. VASP, in r²SCAN+rVV10 without spin, then relaxed each glass's atoms at 0 K. Springs hindered gas molecules from forming while it was hot. The density is an input. So fast a quench leaves far more dangling bonds than a real film has, and the composition may really crystallise or unmix.", "remarks": ["Some of these results are doubtful; see the notes after them."], "cells": 5, "density": {"method": "It's an input.", "g_per_cm3": 2.33}, "pressure": {"method": "The static pressure at that density, in r²SCAN+rVV10 by our DFT code.", "known_error": "It was within 1.5 GPa of VASP's in 19 films. It depends on the quench, and isn't a prediction of a deposited film's stress.", "gpa": 0.7}, "thermal_conductivity": {"method": "Calculated by the harmonic theory of Allen and Feldman, in r²SCAN+rVV10 without spin, by our plane-wave PAW DFT code. That relaxed each cell's atoms again at its volume, to 0.003 eV/Å, and found its force constants by perturbation theory, at 500 eV and the k-point (¼, ¼, ¼). They were interpolated to 4×4×4 wavevectors, with the long-ranged forces of the Born charges. A mode's diffusivity sums its couplings to the others by the heat flux, and we gave that sum's delta function a Gaussian's standard deviation of 1.8 to 1.9 meV, which is four spacings of the lower half of the modes. The modes have Bose–Einstein statistics, and the structure is frozen at every temperature. Anharmonicity, the long free paths of sound waves, any electrons' heat and a film's interfaces are left out.", "known_error": "It failed its check, and can read far too low. For 17 films of silicon nitride, silicon and carbon at room temperature, it gave a median 0.7 of the measured value, and 0.4 to 1.0 for eight in ten. It told them apart no better than one constant does. Hydrogenated silicon came out at a third of the measured value, and a bulk diamond-like carbon at under a tenth. Three carbon films read 0.8 to 1.5 at room temperature, and 0.4 to 0.9 at 100 K.", "numerical_tests": "In tests on ten networks' cells, more k-points moved the value at 300 K by 1% or less, and the Born charges' forces by up to 3%. Twice the atoms raised silicon's by 11%. VASP's force constants, with our own sum, agreed within about 1% in one cell.", "cautions": ["Some of these results are doubtful; see the notes after them."], "at_300_k_w_per_m_k": 0.951, "its_standard_error_over_the_cells": 0.007, "by_cell_at_300_k_w_per_m_k": {"1": 0.955, "2": 0.972, "3": 0.946, "4": 0.926, "5": 0.955}, "thermal_diffusivity_at_300_k_mm2_per_s": 0.475, "by_temperature_w_per_m_k": {"100 K": 0.381, "150 K": 0.592, "200 K": 0.748, "250 K": 0.864, "300 K": 0.951, "400 K": 1.07, "500 K": 1.14, "600 K": 1.18}, "notes_on_the_results": {"cautions": ["In every cell, halving or doubling the Gaussian changes the value at 100 K by 16 to 22%."]}}, "minimum_thermal_conductivity": {"method": "Cahill and Pohl's formula, for comparison, with the speeds of sound from Voigt's averages of VASP's r²SCAN+rVV10 elastic constants. For those a learned potential proposed how the ions follow a strain.", "known_error": "For 17 films, the value at 300 K was a median 0.75 of the measured one, and 0.55 to 1.5 for eight in ten. It told them apart no better than one constant does.", "longitudinal_and_transverse_speeds_km_per_s": [9.15, 5.53], "at_300_k_w_per_m_k": 1.7, "at_high_temperature_w_per_m_k": 2.5}, "thermodynamics": {"method": "Our harmonic sums over the same r²SCAN+rVV10 modes of our DFT code, at constant volume.", "known_error": "They weren't checked against measurements. They leave out anharmonicity, expansion, the glass transition and the configurational entropy.", "heat_capacity_j_per_g_k": {"100 K": 0.189, "150 K": 0.366, "200 K": 0.544, "250 K": 0.712, "300 K": 0.86, "400 K": 1.09, "500 K": 1.25, "600 K": 1.36}, "vibrational_entropy_at_300_k_j_per_k_and_mole_of_atoms": 8.04, "zero_point_energy_mev_per_atom": 164.0}, "vibrations": {"method": "Our sums over the same harmonic r²SCAN+rVV10 modes and Allen–Feldman diffusivities of our DFT code, with the cells pooled. A participation ratio is 1 where all atoms share a mode's energy equally.", "known_error": "They weren't checked against measurements. In four cells of various glasses, VASP's wavenumbers agreed within about 5 cm⁻¹ (root mean square). So small a cell describes the lowest band poorly, and overstates a localised mode's participation ratio.", "columns": ["per cent of the modes", "their mean diffusivity in mm²/s", "per cent of the conductivity at 300 K", "their mean participation ratio at Γ", "per cent of the infrared intensity at Γ, by the Born charges of every cell"], "by_wavenumber_per_cm": {"0 to 200": [5.6, 1.205, 30.0, 0.26, 0.4], "200 to 400": [19.9, 0.598, 46.2, 0.32, 2.0], "400 to 600": [13.7, 0.324, 13.5, 0.27, 5.2], "600 to 800": [20.8, 0.167, 6.6, 0.25, 45.1], "800 to 1000": [19.1, 0.147, 3.5, 0.17, 33.7], "1000 to 1200": [6.5, 0.039, 0.2, 0.06, 5.0], "1200 to 1400": [1.8, 0.007, 0.0, 0.03, 0.4], "1400 to 1600": [1.2, 0.005, 0.0, 0.03, 0.1], "1600 to 1800": [0.2, 0.024, 0.0, 0.01, 1.6], "1800 to 2000": [0.1, 0.002, 0.0, 0.01, 0.2], "2000 to 2200": [1.1, 0.003, 0.0, 0.01, 2.3], "2200 to 2400": [2.0, 0.003, 0.0, 0.01, 2.4], "2400 to 2600": [0.2, 0.0, 0.0, 0.01, 0.1], "2600 to 2800": [0.1, 0.001, 0.0, 0.01, 0.4], "2800 to 3000": [1.2, 0.0, 0.0, 0.01, 0.3], "3000 to 3200": [6.2, 0.002, 0.0, 0.02, 0.7], "3200 to 3400": [0.4, 0.0, 0.0, 0.01, 0.0]}}, "dielectric_response": {"method": "Perturbation theory in r²SCAN+rVV10 by our DFT code, on a shifted 2×2×2 mesh, with the ions' part from the harmonic modes at Γ. One soft mode can dominate that part in a cell, so these are medians over every cell.", "known_error": "These weren't checked against measurements, and defect levels in a quenched cell's gap can inflate them. In 16 cells the electronic constant was a median 7% above that of a method in VASP, and the static one 11%.", "electronic_dielectric_constant": 5.63, "static_dielectric_constant": 8.24, "mean_born_charges_e": {"C": -2.07, "H": -0.14, "Si": 2.46}}, "notes_on_the_results": {"remarks": ["1 of the 6 melts ended with crystallites or stacked layers, and is left out."]}, "run_times": ["r²SCAN+rVV10 relaxation, perturbation theory with a field and Allen–Feldman sums in our DFT code, 5 runs (129 to 131 atoms): 731 to 854 s each on 16 vCPUs (AMD EPYC)."]}